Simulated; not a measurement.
{"formula": "Pd8CuP2", "space_group": "C2/m", "property": "relaxed structure and formation energy", "method": {"name": "r²SCAN", "program": "dft", "known_error": "On alloys and other crystals with few anions or none in our tests, it missed measured formation enthalpies by 0.05 eV per atom and volumes by 1.5% on average. Its competing phases and elements may have used any of our builds. Put on one zero, their energies agreed within 0.13 meV per atom in nine of ten, but about one magnetic run in fifty ended in another state."}, "notes": ["A learned potential took the relaxation's first steps, and DFT finished it. No distortion of lower symmetry was looked for, except any that an order of spins or orbitals brings, so the crystal may be unstable against one.", "The hull is built from a list of measured and predicted phases of these elements, in the same method. Most of those were relaxed by a learned potential and then loosely by DFT, which in a few left the potential's cell as it was.", "In our tests the cohesive energies of 22 transition metals missed by 0.4 eV per atom on average, and a compound carries its elements' errors in proportion.", "The states at the Fermi level are averaged over about 0.1 eV.", "A label such as Pd1 counts that element's sites, in the structure's order.", "The formation energy is relative to fcc Pd (ferromagnetic in r²SCAN, unlike the real metal; the moments lower that metal by about 10 meV per Pd atom), fcc Cu and black P (measured enthalpies usually start from red P or else from white P, which lies higher).", "Our list of phases has no other structure of this formula, so none was compared."], "values": {"formation_energy_eV_per_atom": -0.375, "energy_above_hull_meV_per_atom": 26, "cohesive_energy_eV_per_atom": 4.33, "band_gap_eV": 0.0, "states_at_fermi_level_per_eV_per_atom": 0.42, "unenhanced_sommerfeld_coefficient_mJ_per_K2_per_mol_of_atoms": 0.99, "density_g_per_cm3": 10.09, "volume_Å3_per_atom": 14.62, "magnetic_order": "none", "dimensions_of_bonding": 3, "is_polar": false, "nearest_neighbours_Å": {"Pd–P": 2.33, "Pd–Cu": 2.57}, "neighbours": {"Pd1": "2 P at 2.33 Å (138° apart), 1 Cu at 2.57 Å and 8 Pd at 2.80 to 3.04 Å", "Pd2": "2 P at 2.36 Å (106° apart), 1 Cu at 2.63 Å and 8 Pd at 2.70 to 3.04 Å", "Pd3": "2 P at 2.39 and 2.46 Å (108° apart), 8 Pd at 2.72 to 2.91 Å and 2 Cu at 2.89 and 2.92 Å", "Cu": "12 Pd at 2.57 to 2.92 Å [cuboctahedron]", "P": "8 Pd at 2.33 to 2.46 Å [PPd₈ square antiprism]"}, "lowest_mixture_of_other_formulas": [{"formula": "Pd3P", "space_group": "Pnma", "share_of_atoms": 0.606, "formation_energy_eV_per_atom": -0.509, "structure_is_from": "the Materials Project"}, {"formula": "Pd6P", "space_group": "P2_1/c", "share_of_atoms": 0.212, "formation_energy_eV_per_atom": -0.331, "structure_is_from": "the Materials Project"}, {"formula": "PdCu", "space_group": "Pm-3m", "share_of_atoms": 0.182, "formation_energy_eV_per_atom": -0.124, "structure_is_from": "the Materials Project"}], "energy_above_that_mixture_meV_per_atom": 26}, "structure": {"cell": {"a": 7.23, "b": 10.6, "c": 4.349, "beta": 105.17}, "sites": [["Pd", "4g", 0, 0.2429, 0], ["Pd", "4i", 0.3767, 0, 0.1855], ["Pd", "8j", 0.1957, 0.1284, 0.5905], ["Cu", "2a", 0, 0, 0], ["P", "4h", 0, 0.3219, 0.5]], "relaxed_in": "r²SCAN", "before_relaxation": {"source": "a calculated one from the Alexandria database", "space_group": "C2/m", "cell": {"a": 7.304, "b": 10.676, "c": 4.407, "beta": 105.07}, "sites": [["Pd", "4g", 0, 0.2435, 0], ["Pd", "4i", 0.3777, 0, 0.1872], ["Pd", "8j", 0.1962, 0.1287, 0.5917], ["Cu", "2a", 0, 0, 0], ["P", "4h", 0, 0.321, 0.5]]}}, "notes_on_the_results": {"notes": ["The relaxed crystal is itself among the listed phases, one from Alexandria.", "No lower state came from starting with parallel spins."]}, "run_times": {"relaxation_and_ground_state": ["The learned potential PET-MAD, first guess at the structure, which DFT may not use (11 atoms): 12 s on 4 vCPUs (AMD EPYC).", "r²SCAN single point, 2 runs (11 atoms): 10 s (72 k-points, spin-polarised) and 15 s (200 k-points, light settings) on 4 vCPUs.", "r²SCAN single point, 3 runs (11 atoms): from 6 s (200 k-points, spin-polarised, light settings) to 28 s (588 k-points) on 16 vCPUs, summing to 43 s.", "r²SCAN relaxation, 2 runs (11 atoms, 5 steps): 10 s (250 k-points) and 21 s (588 k-points) on 16 vCPUs (AMD EPYC).", "r²SCAN single point with band energies (11 atoms, 288 k-points, bands at 382 k-points): 18 s on 16 vCPUs (AMD EPYC).", "Together these used 27 vCPU-minutes."]}}